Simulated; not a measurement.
{"formula": "CoIr", "space_group": "Pmma", "property": "Mössbauer parameters", "of": {"nucleus": "193Ir"}, "method": {"name": "r²SCAN", "program": "dft", "known_error": "These runs use the DFT code's usual PAW data, as the ground state did."}, "notes": ["The hyperfine field rests on the calculated magnetic order, leaves out its orbital and dipolar parts, which can be as large, and isn't given as a value. It has hardly been tested at this nucleus, and may be several times off.", "Spin–orbit coupling is left out, which can move the gradients at and beside Ir. In our tests it moved some heavy elements' by next to nothing, and Bi's in Bi₂Se₃ by over half.", "The gradients are those of the magnetic state, whose order, uneven filling of the orbitals or slight distortion can give a site a gradient or an asymmetry that the structure's symmetry forbids.", "The remaining notes are on the crystal's structure and ground state.", "r²SCAN puts the magnetic metals Cr, Fe and Co too low in energy beside many of their compounds, so one that has been made can seem unstable, most of all where that element is among its competing phases.", "r²SCAN can give a metal moments that are too large, or that the real one lacks, and can choose the wrong order."], "caution": "The crystal's structure or ground state is in some doubt; see the notes after the results.", "structure": {"cell": {"a": 4.177, "b": 2.696, "c": 4.488}, "sites": [["Co", "2e", 0.25, 0, 0.1616], ["Ir", "2f", 0.25, 0.5, 0.6789]], "relaxed_in": "r²SCAN", "starting_structure": "a calculated one from the Open Quantum Materials Database"}, "values": {"sites": {"Ir": {"isomer_shift_mm_per_s": 0.56, "quadrupole_splitting_mm_per_s": -1.36, "Vzz_1e21_V_per_m2": -8.45, "asymmetry": 0.53, "Vzz_axis": "along b (towards a neighbouring Ir)", "contact_hyperfine_field_T": null}}}, "ground_state": {"method": "r²SCAN", "program": "dft", "energy_above_hull_meV_per_atom": 39, "magnetic_order": "antiferromagnetic"}, "notes_on_the_results": {"notes": ["The parameters are for atoms at rest. Velocities are for the γ ray of 73 keV. The splitting has the sign of eQVzz, for the ground level's tabulated quadrupole moment Q of +751 mb (Stone, IAEA, INDC(NDS)-0833, 2021).", "At Ir the calculation gives a contact hyperfine field of size 49.7 T.", "By Löwdin's projections in the DFT code, Ir's d orbitals hold 8.00 electrons, and dxy + dx²−y² − (dxz + dyz)/2 − dz² is −0.03, with z along the axis of Vzz. These counts move charge from anions to cations, so they compare only between sites with like neighbours, and to about 0.03 electron. A positive imbalance makes Vzz more positive, but uneven p orbitals, which aren't counted, often outweigh it.", "The isomer shift is against Ir metal, from the density at the nucleus by a straight line that is fitted to the measured shifts of 7 sites. So few sites make the known error itself unsure, and five of them are complex ions, which we calculated in salts of our own choice.", "The remaining notes are on the crystal's structure and ground state.", "Another structure of this formula, one from the Materials Project in space group P-6m2, lies 28 meV per atom below the crystal."]}, "run_times": {"this_property": ["r²SCAN single point with electric field gradients (8 atoms, 3,990 k-points, spin-polarised): 32 s on 16 vCPUs (Intel Xeon).", "r²SCAN single point with electric field gradients on a coarser k-mesh as a check (8 atoms, 1,760 k-points, spin-polarised): 32 s on 16 vCPUs (Intel Xeon).", "r²SCAN single point (8 atoms, 832 k-points, spin-polarised): 24 s on 16 vCPUs (AMD EPYC).", "Together these used 23 vCPU-minutes."]}}